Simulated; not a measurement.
{"formula": "Rb3Ca2PuO6", "space_group": "C2/m", "property": "electric field gradients and quadrupole couplings", "method": {"name": "r²SCAN+U (U = 1 eV on Pu)", "program": "dft", "known_error": "In our tests on 74 crystals, none a known magnet or with a U, 83 quadrupole couplings lay typically 10% from the measured ones, but small ones can be far off, and in four salts with nearly degenerate d orbitals Fe's Mössbauer splittings were mostly 1.6 to 3 times too large."}, "notes": ["The gradients are for atoms at rest. Vzz is the tensor's principal value of largest size. A coupling is the size of eQVzz/h, for the isotope's tabulated quadrupole moment Q (Stone, IAEA, INDC(NDS)-0833, 2021). A site's number counts its element's sites in the structure's order.", "Spin–orbit coupling is left out, which can move the gradients at and beside Pu. In our tests it moved some heavy elements' by next to nothing, and Bi's in Bi₂Se₃ by over half.", "The gradients are those of the magnetic state, whose order, uneven filling of the orbitals or slight distortion can give a site a gradient or an asymmetry that the structure's symmetry forbids. Where it makes a site's atoms differ, the largest is given. An NQR line leaves out the hyperfine field of that order, which would split it.", "The remaining notes are on the crystal's structure and ground state.", "r²SCAN+U can choose the wrong magnetic order, or give one to a crystal that really has none."], "caution": "The crystal's structure or ground state is in some doubt; see the notes after the results.", "structure": {"cell": {"a": 6.054, "b": 10.48, "c": 6.774, "beta": 107.25}, "sites": [["Rb", "2a", 0, 0, 0], ["Rb", "4g", 0, 0.3275, 0], ["Ca", "4h", 0, 0.1664, 0.5], ["Pu", "2d", 0, 0.5, 0.5], ["O", "4i", 0.2564, 0, 0.6806], ["O", "8j", 0.2116, 0.348, 0.678]], "relaxed_in": "r²SCAN+U (U = 1 eV on Pu)", "starting_structure": "a calculated one from the Alexandria database"}, "values": {"sites": {"Rb1": {"Vzz_1e21_V_per_m2": -13.5, "asymmetry": 0.04, "Vzz_axis": "at 37° to its shortest bond (to O)", "isotope": "87Rb", "quadrupole_coupling_size_MHz": 43.6, "highest_NQR_line_MHz": 21.8}, "Rb2": {"Vzz_1e21_V_per_m2": -12.3, "asymmetry": 0.05, "Vzz_axis": "at 36° to its shortest bond (to O)", "isotope": "87Rb", "quadrupole_coupling_size_MHz": 39.8, "highest_NQR_line_MHz": 19.9}, "Ca": {"Vzz_1e21_V_per_m2": 3.13, "asymmetry": 0.07, "isotope": "43Ca", "quadrupole_coupling_size_MHz": 3.09, "highest_NQR_line_MHz": 0.662}, "Pu": {"Vzz_1e21_V_per_m2": null}, "O1": {"Vzz_1e21_V_per_m2": 2.69, "asymmetry": 0.04, "isotope": "17O", "quadrupole_coupling_size_MHz": 1.66, "highest_NQR_line_MHz": 0.499}, "O2": {"Vzz_1e21_V_per_m2": 2.74, "asymmetry": 0.09, "isotope": "17O", "quadrupole_coupling_size_MHz": 1.69, "highest_NQR_line_MHz": 0.507}}}, "ground_state": {"method": "r²SCAN+U", "program": "dft", "energy_above_hull_meV_per_atom": 0, "magnetic_order": "ferromagnetic", "kind_of_order_is_decided_in_this_method": false}, "notes_on_the_results": {"notes": ["In 10²¹ V/m², Vzz comes out as +34.3 (asymmetry 0.05) at Pu. That isn't given as a value, since the f shell may be partly filled, and this calculation can't be relied on for which of its orbitals are filled.", "The remaining notes are on the crystal's structure and ground state.", "The ground state's moments on plutonium are the spins alone, without the orbital moments that spin–orbit coupling brings. The real moments on plutonium, and their order, may be quite different, or they may vanish.", "The magnetic order is undecided, since the lowest states are too close to rank with confidence.", "The gap depends on the order: in r²SCAN+U and on the same k-points, another state, with opposed spins and no net moment, has a gap that is 0.07 eV wider.", "The electrons with a U may settle in several states, and this is the lowest that a search found in this cell."]}, "run_times": {"this_property": ["r²SCAN+U single point with electric field gradients (12 atoms, 192 k-points, spin-polarised): 14 s on 16 vCPUs (AMD EPYC)."]}}